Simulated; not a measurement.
{"title": "Diffusion of Ta through RuAl, by Al vacancies", "series": ["Guests in RuAl, on the Al site", "Ta in intermetallic compounds, on a host atom's site"], "method": "Plane-wave PAW DFT in our DFT code, in a neutral periodic cell of the ideal crystal, of fixed size, at 0 K, with no zero-point energy or spin–orbit coupling. The learned potentials PET-MAD-S 1.6 and PET-OMat-S 1.0 proposed starting structures, and give none of the values. r²SCAN relaxed them with quicker settings: a 2×2×2 k-mesh, a smearing of 0.2 eV, coarser grids, larger cores for a host's late metals, and plane waves that fade out around 390 eV. r²SCAN's energies are single points at those structures, on a 5×5×5 mesh (interpolated from a coarser one) with that cutoff at 450 eV and a search for lower electronic and magnetic states, and are extrapolated from a smearing of 0.1 eV to none. PBEsol, RPBE and optB86b-vdW gave single points on the coarse mesh, with spin only where r²SCAN has moments and with those structures stretched to each one's own lattice, and take r²SCAN's correction for the mesh. Tantalum has 13 valence electrons.", "search": "As the barrier was high, each potential led a search of its own. In the one that is kept, the potential found 11 forms and tried 48 paths between them. Over both, r²SCAN made 38 relaxations, screened the saddles that could matter by single points, and made 10 climbing-image elastic bands, from bent starts. No saddle's vibrations were calculated. The search allows one vacancy, within 5.4 Å of the guest, and at most one host atom on a wrong site, so it leaves out clusters of vacancies. This is diffusion through the perfect lattice, while in a real film grain boundaries are often much faster.", "definitions": "The migration barrier is the highest saddle of the lowest path found on which the guest can travel without end, over the defect's lowest form. The pair has to travel as a whole, so the vacancy must also get round the guest, or leave it and come back. A binding energy is positive where the two attract. The activation energies are the highest saddle over the lone guest on its site, with and without the cost of making the vacancy, and hold at low temperature while few guests are paired. But where a vacancy costs less than the binding energy, most guests on these sites are paired in equilibrium, so the one with equilibrium vacancies counts from the pair, and equals the migration barrier. Clusters aren't allowed for. A guest that prefers another sort of site has to pay that difference too. A removed host atom goes to a reservoir at either of two limits. Each is where the host meets that pure element (hexagonal close-packed Ru; face-centred cubic Al) or, if that comes first, where the other element's vacancies cost nothing. Each method has its own limits, which are named as in r²SCAN. These are outer bounds, which ignore antisites, the host's other compounds and any that the guest would form. A relaxation volume is by how much the defect would swell a free crystal, and directions are on the conventional cell's three axes.", "known_errors": "Against measurements, the main method's activation energies with equilibrium vacancies, taken at a pure element's chemical potential or midway between the two and not at these records' narrower limits, were 51% off on average (2.25 eV, and at worst 101% too high, for Mo in MoSi₂) for 10 cases in TiC, ZrC, NbC, NiAl, MoSi₂, TiSi₂, CoSi₂ and TiN, and 9 were too high. That misses our mark for the values. The other functionals erred alike. The cell's size and the search's limits explain a part. The rest, which wasn't tested, is probably that real samples are off stoichiometry, and diffuse by clusters of defects or along boundaries. So diffusion in a real film may be many decades faster. The barrier wasn't checked apart from the other terms. In tests, a final mesh 1.6 times as dense moved 9 barriers by 0.01 eV on average (0.4% of their size, and 0.03 eV at most), and 21 vacancies' formation energies by 0.03 eV on average (1.4% of their size, and 0.13 eV at most). Cells of twice the size moved 14 barriers by 0.09 eV on average (3.0% of their size, and 0.39 eV at most), and 12 vacancies' formation energies by 0.07 eV on average (2.3% of their size, and 0.29 eV at most). VASP in our DFT code's place moved 7 barriers by 0.01 eV on average (0.3% of their size, and 0.02 eV at most), and 4 vacancies' formation energies by 0.01 eV on average (0.3% of their size, and 0.02 eV at most). The search can miss a lower path or form. Of 53 routes that a test searched again, twice as hard and with other potentials, 4 ended with a saddle or a resting form over 0.1 eV lower, and 2 with one that much higher, by up to 23% of the barrier. Binding energies are less sure in proportion. The denser mesh moved 7 of them by 0.03 eV on average (9% of their size, and 0.06 eV at most), and the larger cells moved 10 by 0.04 eV (10%, and 0.14 eV at most).", "doubts": ["Some of these results are doubtful; see the notes after them."], "host": {"name": "RuAl", "structure": "CsCl type", "space_group": "Pm-3m (221)", "r²SCAN lattice constants, Å": [2.983, 2.983, 2.983], "r²SCAN bulk modulus, GPa": 220, "supercell": "108 sites, at least 12.66 Å from their images", "formation energy, eV per atom": {"r²SCAN": -0.71, "PBEsol": -0.63, "RPBE": -0.63, "optB86b-vdW": -0.63}, "r²SCAN mean Bader charges, e": {"Ru": -2.12, "Al": 2.12}, "r²SCAN chemical potentials, in eV from the pure elements'": {"Ru-rich": {"Ru": 0.0, "Al": -1.42}, "Al-rich": {"Ru": -1.42, "Al": 0.0}}}, "values": {"migration barrier, eV": {"r²SCAN": 4.33, "PBEsol": 4.0, "RPBE": 3.74, "optB86b-vdW": 3.85}, "vacancy's formation energy, eV": {"against pure Al": {"r²SCAN": 3.77, "PBEsol": 3.79, "RPBE": 3.54, "optB86b-vdW": 3.7}, "Ru-rich": {"r²SCAN": 2.35, "PBEsol": 2.54, "RPBE": 2.27, "optB86b-vdW": 2.45}, "Al-rich": {"r²SCAN": 3.77, "PBEsol": 3.79, "RPBE": 3.54, "optB86b-vdW": 3.7}}, "activation energy with equilibrium vacancies, eV": {"Ru-rich": {"r²SCAN": 6.67, "PBEsol": 6.64, "RPBE": 6.07, "optB86b-vdW": 6.39}, "Al-rich": {"r²SCAN": 8.09, "PBEsol": 7.9, "RPBE": 7.34, "optB86b-vdW": 7.65}}, "the lone vacancy": "It rebuilds itself, which gains 0.94 eV in r²SCAN with the quicker settings. Empty or shared site: Ru. An atom of Ru stands on a site of Al.", "binding energy of the lowest pair, eV": {"r²SCAN": 0.01, "PBEsol": -0.1, "RPBE": -0.06, "optB86b-vdW": -0.1}, "activation energy at a fixed concentration of vacancies, eV": {"r²SCAN": 4.32, "PBEsol": 4.1, "RPBE": 3.8, "optB86b-vdW": 3.95}, "the path's highest hop that moves the guest": {"in which": "the guest moves 2.9 Å", "its top over the lowest pair, eV": {"r²SCAN": 4.33, "PBEsol": 4.0, "RPBE": 3.74, "optB86b-vdW": 3.85}}, "directions": "That barrier is for travel in all three dimensions.", "agreement": "r²SCAN, PBEsol, RPBE and optB86b-vdW put the migration barrier from 3.74 to 4.33 eV, a spread of 14% of r²SCAN's value."}, "rates": {"about": "Each is log₁₀ of a rate in s⁻¹, as ν exp(−E/kT) with that functional's energy. ν is 3.3 THz, the frequency in a sine-shaped well of the limiting hop's r²SCAN height, length and mass. That leaves out the entropy and the number of equivalent hops, which can add two or more decades, and an error of 0.1 eV is 0.75 decades at 400 °C.", "one pair's passages over the highest saddle": {"100 °C": {"r²SCAN": -46.0, "PBEsol": -41.5, "RPBE": -38.0, "optB86b-vdW": -39.4}, "400 °C": {"r²SCAN": -19.9, "PBEsol": -17.4, "RPBE": -15.5, "optB86b-vdW": -16.3}, "800 °C": {"r²SCAN": -7.8, "PBEsol": -6.3, "RPBE": -5.1, "optB86b-vdW": -5.5}}}, "the lowest form, in r²SCAN": {"form": "The guest is on a site of Al, 0.02 Å from its centre. Empty or shared site: Ru (5.0 Å from the guest). An atom of Ru (4.3 Å from the guest) stands on a site of Al.", "guest's nearest atoms' distances, Å": {"Ru": [2.61, 2.61, 2.61, 2.62, 2.62, 2.62, 2.63, 2.64], "Al": [2.99, 2.99, 3.0, 3.01, 3.01, 3.02]}, "guest's Bader charge, e": 1.42, "guest's Bader volume, Å³": 11.9, "guest's moment, μB": 0.0, "relaxation volume, Å³": 4.7, "atoms around the guest (x y z from it, Å)": "Ru -1.50 -1.51 -1.50; Ru -1.50 1.52 -1.50; Ru 1.52 -1.51 -1.50; Ru -1.50 -1.51 1.53; Ru 1.53 1.52 -1.49; Ru -1.50 1.52 1.53; Ru 1.52 -1.51 1.52; Ru 1.52 1.52 1.53; Al -2.99 0.01 0.02; Al 0.01 0.01 -2.99; Al 0.00 -3.00 0.01; Al 0.00 0.01 3.01; Al 3.01 0.02 0.03; Al 0.00 3.02 0.00"}, "the highest saddle, in r²SCAN": {"on a hop in which": "the guest moves 2.9 Å", "guest's nearest atoms' distances, Å": {"Ru": [2.4, 2.4, 2.41, 2.41]}, "guest's Bader charge, e": 1.35, "guest's Bader volume, Å³": 14.5, "guest's moment, μB": -0.03, "relaxation volume, Å³": 4.7, "atoms around the guest (x y z from it, Å)": "Ru 0.00 1.69 -1.71; Ru 0.00 1.68 1.72; Ru 0.00 -1.73 -1.67; Ru 0.00 -1.72 1.69; Al 1.49 3.01 0.01; Al -1.49 3.01 0.01; Al -1.48 -0.03 -3.04; Al 1.47 -0.03 -3.04; Al -1.48 -0.03 3.06; Al 1.48 -0.03 3.06; Al 1.49 -3.07 0.01; Al -1.49 -3.07 0.01; Ru 2.85 1.39 -1.42; Ru -2.86 1.39 -1.42; Ru 2.86 1.39 1.44; Ru -2.86 1.39 1.44"}, "path": {"about": "Energies here are r²SCAN's with the quicker settings, over form A, which is the lowest with the final ones. These hops can be repeated without end, and each round advances the guest by 2.11 Å along [1 0 -1] on average.", "forms": {"A": {"energy, eV": 0.0, "form": "The guest is on a site of Al, 0.02 Å from its centre. Empty or shared site: Ru (5.0 Å from the guest). An atom of Ru (4.3 Å from the guest) stands on a site of Al."}, "B": {"energy, eV": 0.83, "form": "The guest is on a site of Al, 0.02 Å from its centre. Empty site: Al (4.2 Å from the guest)."}, "C": {"energy, eV": 1.0, "form": "The guest is on a site of Al, 0.04 Å from its centre. Empty site: Al (2.9 Å from the guest)."}}, "hops": [{"from": "A", "to": "B", "in which": "an atom of Ru moves 2.33 Å", "top, eV": 1.54}, {"from": "B", "to": "C", "in which": "an atom of Al moves 3.08 Å", "top, eV": 3.45}, {"from": "C", "to": "C", "in which": "the guest moves 2.9 Å", "top, eV": 4.42}, {"from": "C", "to": "B", "in which": "an atom of Al moves 3.08 Å", "top, eV": 3.45}, {"from": "B", "to": "A", "in which": "an atom of Ru moves 2.33 Å", "top, eV": 1.54}]}, "notes_on_the_results": {"doubts": ["The final run for the lone vacancy fell 0.07 eV into another electronic or magnetic state, and the atoms weren't relaxed again."]}, "run_times": ["r²SCAN relaxation of the perfect supercell, in our DFT code (108 atoms): 33 s on 16 vCPUs (AMD EPYC).", "r²SCAN single points at the full cutoff, on the fine mesh with a search for lower electronic states, and on the coarse mesh, in our DFT code, 6 runs (107 to 108 atoms): 888 to 1,829 s each on 16 vCPUs (AMD EPYC, Intel Xeon).", "single points in PBEsol, RPBE, optB86b-vdW, in our DFT code, 4 runs (107 to 108 atoms): 70 to 4,877 s each on 8 vCPUs (AMD EPYC).", "relaxations of a reference crystal or molecule in each functional, in our DFT code, 8 runs (1 to 4 atoms): 5 to 14 s each on 8 vCPUs (AMD EPYC).", "a search for forms and paths with the learned potential PET-MAD-S 1.6, which only proposes structures (107 atoms): 808 s on 8 vCPUs (AMD EPYC).", "a stretch of the search for the lowest path, which is many r²SCAN relaxations and elastic bands, in our DFT code, 8 runs (107 atoms): 3 to 4,659 s each on 16 vCPUs (AMD EPYC, Intel Xeon).", "a search for forms and paths with the learned potential PET-OMat-S 1.0, which only proposes structures (107 atoms): 1,433 s on 8 vCPUs (AMD EPYC).", "a search for single sites' forms with the learned potential PET-MAD-S 1.6, which only proposes structures, 2 runs (107 to 108 atoms): 95 to 123 s each on 4 vCPUs (AMD EPYC, Intel Xeon).", "r²SCAN relaxations of one site, in our DFT code, 2 runs (107 to 108 atoms): 65 to 120 s each on 8 vCPUs (AMD EPYC)."]}